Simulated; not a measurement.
{"formula": "Ag3Mn3TiS8", "space_group": "R-3m", "property": "plasma frequency and Fermi velocity", "method": {"name": "r²SCAN", "program": "The DFT code and BoltzTraP2 26.3.1", "known_error": "In our tests on 28 metals, its plasma frequencies missed the measured ones by 13% in the median and were mostly too high, most of all in the magnets Fe and FeSn, at 1.7 and 2.6 times the measured."}, "notes": ["BoltzTraP2 interpolated the bands from 13131 irreducible k-points. The sums over the Fermi surface are at 300 K, without spin–orbit coupling. The plasma frequency is Drude's, unscreened. All electrons are taken to have one mean free path λ, which isn't calculated. Correlations that make electrons heavier are left out.", "These are the figures of the magnetic order that is given, and can change much with that order.", "The remaining notes are on the crystal's structure and ground state.", "Without a U, r²SCAN can turn an insulating sulfide or selenide with moments into a metal, as r²SCAN did GaV₄S₈ in our tests, though most such metals had no gap in HSE06 either.", "r²SCAN can give a metal moments that are too large, or that the real one lacks, and can choose the wrong order."], "structure": {"cell": {"a": 7.093, "c": 19.056}, "sites": [["Ag", "9d", 0.5, 0, 0.5], ["Mn", "9e", 0.5, 0, 0], ["Ti", "3a", 0, 0, 0], ["S", "6c", 0, 0, 0.2575], ["S", "18h", 0.1668, 0.8332, 0.5957]], "relaxed_in": "r²SCAN", "starting_structure": "a calculated one from the Alexandria database"}, "values": {"plasma_frequency_eV": 1.94, "rms_fermi_velocity_1e5_m_per_s": 3.43, "resistivity_times_mean_free_path_1e-16_ohm_m2": 51.0, "lowest_plasma_frequency_eV": 1.65, "highest_plasma_frequency_eV": 2.07, "resistivity_times_mean_free_path_along_best_axis_1e-16_ohm_m2": 46.1, "resistivity_times_mean_free_path_along_worst_axis_1e-16_ohm_m2": 64.8, "spin_polarisation_of_current_percent": 100}, "ground_state": {"method": "r²SCAN", "program": "dft", "energy_above_hull_meV_per_atom": 23, "magnetic_order": "ferromagnetic"}, "notes_on_the_results": {"notes": ["The plasma frequency is 2.07 eV in the ab plane and 1.65 along c, with a root mean square of 1.94.", "The resistivity times λ is 46.1 × 10⁻¹⁶ Ω m² in the ab plane and 64.8 along c, with a harmonic mean of 51.0.", "The mean plasma frequency is 1.94 eV for the majority spin and 0.00 eV for the minority spin, which add in squares. In these sums the two spins have 0.23 and 0.00 states per eV and atom. With one relaxation time, the current's spin polarisation is 100%, in favour of the majority spin."]}, "run_times": {"this_property": ["r²SCAN single point with band energies, 62 runs (15 atoms, 7×7×7 k-mesh, spin-polarised): from 19 s (bands at 40 k-points) to 62 s (bands at 386 k-points) on 16 vCPUs (AMD EPYC), summing to 49 min.", "BoltzTraP2, band interpolation and Boltzmann transport, 5 runs (15 atoms): from 3 s (8 bands, 40 irreducible k-points) to 18 s (9 bands, 1,652 irreducible k-points) on 4 vCPUs (AMD EPYC), summing to 33 s.", "BoltzTraP2, band interpolation and Boltzmann transport, 2 runs (15 atoms, 9 bands): 79 s (4,579 irreducible k-points) and 12 min (13,131 irreducible k-points) on 32 vCPUs.", "Together these used 20 vCPU-hours."]}}